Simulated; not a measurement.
{"formula": "CoMnP2O7", "space_group": "P1", "property": "surface energy and band edges", "of": {"face": "(1 0 0)", "terminations": ["Mn (out of CoMn), with O at 0.92 Å beneath it as cut", "Co (out of CoMn), with 2 O at 0.98 Å beneath it as cut"]}, "method": {"name": "r²SCAN+U (U = 2.3 eV on Co and 1.7 eV on Mn) on a slab", "program": "dft"}, "notes": ["The cut shares one plane's atoms unevenly between the two sides, and a face that ends in a whole plane can have very different values.", "The cut breaks 10.8 Co–O (2.10 to 2.16 Å) and 10.8 Mn–O (2.13 to 2.46 Å) bonds per nm², for the two new faces together.", "The slab's two sides differ, so its energy and stress are their means, and any pair of numbers is in the order of the terminations.", "In the slab, the orbitals that have a U started from the crystal's own filling. The free atoms were slightly shaken. The outer ions' other fillings weren't searched, and one may lie lower.", "The slab is bare and stoichiometric. A learned potential (PET-OMat) chose its cut and starting positions, from which r²SCAN+U relaxed it, with its middle held.", "The remaining notes are on the crystal's structure and ground state.", "In our tests on oxides, the gap in r²SCAN with a U missed measured ones by 0.5 eV on average, and was about as often too wide as too narrow.", "r²SCAN+U can choose the wrong magnetic order, or give one to a crystal that really has none.", "With a U, an order of the d orbitals can distort a crystal far more than it really does."], "caution": "Some of these results are doubtful; see the notes after them.", "structure": {"cell": {"a": 4.523, "b": 5.331, "c": 5.371, "alpha": 104.15, "beta": 97.62, "gamma": 97.77}, "sites": [["Co", "1a", 0, 0, 0], ["Mn", "1a", 0.0083, 0.3798, 0.6178], ["P", "1a", 0.411, 0.9018, 0.5361], ["P", "1a", 0.5932, 0.4679, 0.1055], ["O", "1a", 0.2167, 0.7808, 0.7037], ["O", "1a", 0.2377, 0.0511, 0.3769], ["O", "1a", 0.2931, 0.315, 0.9415], ["O", "1a", 0.4991, 0.6512, 0.3523], ["O", "1a", 0.7135, 0.0638, 0.6866], ["O", "1a", 0.7689, 0.6305, 0.96], ["O", "1a", 0.7861, 0.2983, 0.2243]], "relaxed_in": "r²SCAN+U (U = 2.3 eV on Co and 1.7 eV on Mn)", "starting_structure": "a calculated one from the Open Quantum Materials Database", "slab": {"atoms": 66, "thickness_A": 13.2, "surface_cell": {"a": 5.33, "b": 10.74, "gamma": 104.1}}}, "values": {"mean_surface_energy_J_per_m2": null, "ionisation_energy_eV": null, "electron_affinity_eV": null}, "ground_state": {"method": "r²SCAN+U", "program": "dft", "energy_above_hull_meV_per_atom": 2, "magnetic_order": "antiferromagnetic"}, "notes_on_the_results": {"notes": ["The slab, or the cell that it's set against, may not have kept the crystal's state of spins and orbitals. So its figures are unreliable, and none is given as a value.", "The remaining notes are on the crystal's structure and ground state.", "The crystal's structure is within 0.1 Å of space group C2.", "The crystal's relaxation began in space group C2 with 11 atoms in the primitive cell, and didn't keep that symmetry."], "on_the_method": {"known_error": "None applies, since it gives no value."}}, "run_times": {"this_property": ["The learned potential PET-OMat, first guess at the structure, which DFT may not use (22 atoms): 9 s on 4 vCPUs (Intel Xeon).", "The learned potential PET-OMat, screening and relaxations of candidate slabs, 7 runs: from 2.7 min (at most 96 atoms, 1 face) to 9.5 min (at most 96 atoms, 13 faces) on 16 vCPUs, summing to 30 min.", "r²SCAN+U single point, 22 runs (spin-polarised): from 14 s (22 atoms, 48 k-points) to 29 min (110 atoms, 48 k-points, cell with vacuum) on 16 vCPUs (AMD EPYC), summing to 1.7 h.", "r²SCAN+U single point (132 atoms, 55 k-points, spin-polarised, cell with vacuum): 50 min on 32 vCPUs (AMD EPYC).", "r²SCAN+U relaxation in a fixed cell, 7 runs (spin-polarised): from 34 s (22 atoms, 48 k-points, 6 steps) to 14 min (132 atoms, 8 k-points, cell with vacuum, 10 steps) on 16 vCPUs (AMD EPYC), summing to 36 min.", "r²SCAN+U single point with band energies, 2 runs (spin-polarised): 12 s (22 atoms, 36 k-points, bands at 1 k-point) and 9.2 min (132 atoms, 8 k-points, bands at 22 k-points, cell with vacuum) on 16 vCPUs (AMD EPYC).", "r²SCAN+U single point with band energies (22 atoms, 24 k-points, bands at 1 k-point, spin-polarised): 22 s on 4 vCPUs (AMD EPYC).", "HSE06 single point with band energies (22 atoms, 24 k-points, bands at 2 k-points, spin-polarised): 60 s on 16 vCPUs (AMD EPYC).", "Together these used 74 vCPU-hours.", "These runs were for 8 cuts of its faces together."]}}